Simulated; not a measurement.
{"formula": "Ba8IrPt2Au", "space_group": "Cmmm", "property": "surface energy and work function", "of": {"face": "(0 1 0)", "termination": "Ba, with Ba at 0.19 Å and Ba4IrPt2Au at 2.22 Å beneath it as cut"}, "method": {"name": "r²SCAN on a slab", "program": "dft", "known_error": "In our r²SCAN tests, work functions were 0.2 eV too low on average and up to 0.7 (37 faces of 16 crystals), and five elements' mean surface energies within 21% of measurement; compounds' are untested."}, "notes": ["The surface stress is rough: in our test on one face of a metal, it went from 0.8 to 1.9 N/m with the mesh and the thickness.", "The cut breaks 2.0 Ba–Au (3.31 Å) and 2.0 Ba–Ir (3.12 Å) bonds per nm², for the two new faces together.", "The slab is bare and stoichiometric. A learned potential (PET-OMat) chose its cut and starting positions, from which r²SCAN relaxed it. A reconstruction may have been missed, and no other thickness was tried.", "The values leave out spin–orbit coupling."], "structure": {"cell": {"a": 10.637, "b": 10.68, "c": 9.334}, "sites": [["Ba", "4i", 0, 0.2918, 0], ["Ba", "4j", 0, 0.3097, 0.5], ["Ba", "8o", 0.2011, 0, 0.2348], ["Ir", "2a", 0, 0, 0], ["Pt", "4l", 0, 0.5, 0.2466], ["Au", "2d", 0, 0, 0.5]], "relaxed_in": "r²SCAN", "starting_structure": "a calculated one from the Alexandria database", "slab": {"atoms": 24, "thickness_A": 10.7, "surface_cell": {"a": 9.33, "b": 10.64, "gamma": 90.0}}}, "values": {"surface_energy_J_per_m2": 0.43, "work_function_eV": 2.49, "tensile_surface_stress_averaged_over_directions_N_per_m": 0.4, "outer_atoms_move_out_from_slab_middle_A": {"Ba": -0.2}}, "ground_state": {"method": "r²SCAN", "program": "dft", "energy_above_hull_meV_per_atom": 3, "magnetic_order": "none"}, "notes_on_the_results": {"notes": ["The remaining notes are on the crystal's structure and ground state.", "The crystal's relaxation began in space group P2/m with 12 atoms in the primitive cell, and ended within 0.03 Å of the higher symmetry of space group Cmmm."]}, "run_times": {"this_property": ["The learned potential PET-OMat, first guess at the structure, which DFT may not use (12 atoms): 10 s on 4 vCPUs (AMD EPYC).", "The learned potential PET-OMat, screening and relaxations of candidate slabs, 4 runs (at most 112 atoms): from 37 s (1 face) to 5.8 min (13 faces) on 16 vCPUs (AMD EPYC), summing to 8.7 min.", "r²SCAN relaxation in a fixed cell, 5 runs (cell with vacuum): from 59 s (24 atoms, 25 k-points, 4 steps) to 3.6 min (48 atoms, 12 k-points, 7 steps) on 16 vCPUs, summing to 12 min.", "r²SCAN single point, 10 runs: from 35 s (12 atoms, 448 k-points) to 3.0 min (48 atoms, 24 k-points, cell with vacuum) on 16 vCPUs (AMD EPYC), summing to 13 min.", "Together these used 8.8 vCPU-hours.", "These runs were for 5 cuts of its faces together."]}}